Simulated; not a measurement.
{"series": "Loss of PH3 from MMe3(PH3) as a neutral molecule, in the gas", "what_changes": "the central atom, M", "about": "These values are gathered from the members' own records, and the series may have further members that aren't given here. A pair of members is compared in the methods that have both. The methods disagree on it if two put it in opposite orders, each by more than any stated margin, and it's otherwise too close to tell if one is within that margin. Signs are counted likewise. A percentage is null where the mean size is within the margin. Agreement between methods doesn't show that they're right.", "quantities": [{"quantity": "the reaction's enthalpy at 298 K, in kJ/mol", "methods_and_checks": ["Single points, in Gaussian bases, on PBE0-D3(BJ) structures, with shared vibrational and spin–orbit terms. CCSD(T) is in a triple-zeta basis, with MP2's correction to quadruple zeta. A member may never have been made. The check that follows covers only the members that are marked as within it. On 25 measured binding enthalpies of neutral ligands (mostly CO on transition metals, and amines and ethers on group 13), ωB97M-V is off by a mean of 13 kJ/mol (12%), and misses the marks that were set beforehand."], "members": [{"member": "AuMe3(PH3)", "note": "It's within the check.", "ωB97M-V": 115.5, "PBE0-D3(BJ)": 121.7, "r²SCAN-D4": 119.9, "ωB97M(2)": 122.4, "CCSD(T)": 112.9}, {"member": "BMe3(PH3)", "note": "It's within the check.", "ωB97M-V": 3.9, "PBE0-D3(BJ)": 20.8, "r²SCAN-D4": 13.4, "ωB97M(2)": 8.9, "CCSD(T)": 9.6}, {"member": "AlMe3(PH3)", "note": "It's within the check.", "ωB97M-V": 37.8, "PBE0-D3(BJ)": 47.6, "r²SCAN-D4": 45.0, "ωB97M(2)": 39.0, "CCSD(T)": 40.1}, {"member": "GaMe3(PH3)", "note": "It's within the check.", "ωB97M-V": 26.3, "PBE0-D3(BJ)": 33.2, "r²SCAN-D4": 32.6, "ωB97M(2)": 29.2, "CCSD(T)": 29.0}, {"member": "InMe3(PH3)", "note": "It's within the check.", "ωB97M-V": 27.9, "PBE0-D3(BJ)": 31.8, "r²SCAN-D4": 31.6, "ωB97M(2)": 29.9, "CCSD(T)": 29.2}], "agreement": {"margin": 4.0, "all methods": {"on_each_member's_sign": {"agree": 4, "disagree": 0, "too_close_to_tell": 1}, "on_each_pair's_order": {"agree": 9, "disagree": 0, "too_close_to_tell": 1}}, "PBE0-D3(BJ) against ωB97M-V": {"on_each_member's_sign": {"agree": 4, "disagree": 0, "too_close_to_tell": 1}, "on_each_pair's_order": {"agree": 9, "disagree": 0, "too_close_to_tell": 1}, "mean_difference": 8.74, "mean_absolute_difference_as_percent_of_the_mean_size": 20.7, "mean_absolute_difference_in_changes_between_members_as_percent_of_their_mean_size": 12.6}, "r²SCAN-D4 against ωB97M-V": {"on_each_member's_sign": {"agree": 4, "disagree": 0, "too_close_to_tell": 1}, "on_each_pair's_order": {"agree": 9, "disagree": 0, "too_close_to_tell": 1}, "mean_difference": 6.22, "mean_absolute_difference_as_percent_of_the_mean_size": 14.7, "mean_absolute_difference_in_changes_between_members_as_percent_of_their_mean_size": 6.1}, "ωB97M(2) against ωB97M-V": {"on_each_member's_sign": {"agree": 4, "disagree": 0, "too_close_to_tell": 1}, "on_each_pair's_order": {"agree": 9, "disagree": 0, "too_close_to_tell": 1}, "mean_difference": 3.6, "mean_absolute_difference_as_percent_of_the_mean_size": 8.5, "mean_absolute_difference_in_changes_between_members_as_percent_of_their_mean_size": 6.1}, "CCSD(T) against ωB97M-V": {"on_each_member's_sign": {"agree": 4, "disagree": 0, "too_close_to_tell": 1}, "on_each_pair's_order": {"agree": 9, "disagree": 0, "too_close_to_tell": 1}, "mean_difference": 1.88, "mean_absolute_difference_as_percent_of_the_mean_size": 6.9, "mean_absolute_difference_in_changes_between_members_as_percent_of_their_mean_size": 7.7}}}, {"quantity": "the length of the bond that breaks, in Å", "methods_and_checks": ["Relaxed in PBE0-D3(BJ), in the DFT code. On 33 measured gas-phase bond lengths, PBE0-D3(BJ) is off by a mean of 0.009 Å (0.5%), and passes the marks that were set beforehand."], "members": [{"member": "AuMe3(PH3)", "PBE0-D3(BJ)": 2.32}, {"member": "BMe3(PH3)", "PBE0-D3(BJ)": 2.006}, {"member": "AlMe3(PH3)", "PBE0-D3(BJ)": 2.581}, {"member": "GaMe3(PH3)", "PBE0-D3(BJ)": 2.641}, {"member": "InMe3(PH3)", "PBE0-D3(BJ)": 2.88}]}]}